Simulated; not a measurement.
{"material": "amorphous AlBO₃ on InGaP₂", "family": "amorphous insulators on silicon, germanium and other cubic channels", "design": {"channel": "InGaP2", "host": "B", "guest": "Al", "share": 0.5, "nitrogen": 0}, "what": "band alignment of amorphous AlBO₃ and InGaP₂(001), as the mean of 10 stacks", "method": "A stack is periodic, with two abrupt interfaces on InGaP₂(001), and has no native oxide, interlayer, hydrogen or fixed charge. Both of the channel's faces end in Ga and In. The insulator has just enough extra anions to take the electrons of the faces' cut bonds. The channel is an unstrained, ordered cell of eight atoms, and not a random alloy. The insulator was melted and quenched between the faces by the learned potential PET-MAD, with every mass set to 25 u, under restraints that keep the channel whole, its back bonds free of anions, the anions apart and the film unpolarised. Then r²SCAN relaxed it for up to about eight steps at one k-point, with the channel's inner planes held, and lined up the two sides by the potentials at their atoms. The insulator's edges are medians over 6 cells of the glass alone, which PET-MAD quenched and r²SCAN relaxed. They are from PBE0 with 1/ε∞ of exact exchange, in one snapshot of PET-MAD's zero-point and 300 K vibrations. The channel's edges are HSE06's at r²SCAN's lattice, with the valence edge raised as spin–orbit coupling raises r²SCAN's. The code is our DFT code, but for the channel's lattice and spin–orbit shift and the glass's ε∞, which are VASP's. The optical permittivity is from r²SCAN in VASP.", "check_against_measurements": {"summary": "This method failed its check, against internal photoemission from one group on 12 channels and photoemission from seven groups on silicon. Between channels, a change in the insulator's conduction edge over the channel's valence edge was 0.68 eV off (root mean square), where 0.5 was allowed and predicting no change gives 0.70. A change of insulator was 0.69 eV off for electrons, against 0.64, and 0.87 for holes, against 0.92. Without silica, both were about twice as far off as predicting no change. Against internal photoemission, the conduction edges of insulators other than silica lay 0.5 eV too low on silicon, on average, and 0.5 eV too high on germanium. Barriers for holes were 0.7 eV too high on average, and Al₂O₃'s and HfO₂'s on silicon 0.9 to 2.3 eV too high. Nine of the alloy channels weren't compared, SiGe among them. The channel's gap, which the barrier for electrons subtracts, is unchecked, as are the density, the permittivity and the bonds.", "properties": {}}, "caveats": ["The potential feels no long-range field, and it sets where the ions near the interface end up, and so the interface's dipole. Melting eight pairs again in r²SCAN moved their mean barriers by up to 0.7 eV, and the standard errors leave that out.", "A stack has a gap if r²SCAN gives it over 0.3 eV at its one k-point. The others are averaged in, and the mean is unsound if they are the majority.", "By our own rule, a cell is partly crystallised if its cations' strongest Bragg peak is over half a perfect crystal's. Glassy ones have 0.15 to 0.4 of it, and some lie between.", "The hybrid's gaps of these glasses can miss those of real films by about 2 eV either way. Silica's is 9.9 eV against a measured 8.9 (Afanas'ev and Stesmans, 2000)."], "percent_of_stacks_with_a_gap": 100.0, "channel_gap_ev": 1.741, "values": {"electron_barrier_ev": 3.414, "hole_barrier_ev": 3.325, "insulator_gap_ev": 8.479, "density_g_cm3": 2.265, "optical_permittivity": 2.307}, "standard_errors_of_sampling": {"electron_barrier_ev": 0.141, "hole_barrier_ev": 0.139, "insulator_gap_ev": 0.072, "density_g_cm3": 0.03, "optical_permittivity": 0.025}, "standard_deviation_between_stacks_ev": 0.402, "with_the_glass_edges_from": {"r2scan": {"electron_barrier_ev": 2.364, "hole_barrier_ev": 1.02}, "hse06": {"electron_barrier_ev": 2.626, "hole_barrier_ev": 1.881}, "dielectric_dependent_pbe0_at_rest": {"electron_barrier_ev": 3.552, "hole_barrier_ev": 3.515}}, "partly_crystallised_but_counted_with_the_rest": {"stacks": "0 of 10", "cells_of_the_glass": "0 of 6"}, "definitions": "The barrier for holes is the channel's valence edge less the insulator's, and that for electrons is the insulator's conduction edge less the channel's. By our own rule, the glass's valence edge passes over one filled level for every 20 anions, which in oxides usually puts it 0.2 to 0.7 eV under the highest, and with nitrogen can put it further. Its conduction edge passes over up to as many empty levels that are spread over fewer than ten atoms.", "run_times": ["r²SCAN and HSE06 on the channel's crystal in our DFT code (8 atoms): 85 s on 16 vCPUs (Intel Xeon).", "melt, quench and vibrations of the glass with PET-MAD, 6 runs (130 atoms): 977 to 2,703 s each on 4 vCPUs (AMD EPYC, Intel Xeon).", "r²SCAN relaxation of the glass in our DFT code, 6 runs (130 atoms): 220 to 573 s each on 16 vCPUs (AMD EPYC, Intel Xeon).", "levels of the glass in our DFT code, once with HSE06 and twice with dielectric-dependent PBE0, 6 runs (130 atoms): 246 to 554 s each on 16 vCPUs (AMD EPYC, Intel Xeon).", "melt and quench of the insulator on the channel with PET-MAD, 10 runs (260 atoms): 550 to 1,714 s each on 16 vCPUs (AMD EPYC, Intel Xeon).", "r²SCAN relaxation of the stack in our DFT code, 10 runs (260 atoms): 220 to 495 s each on 16 vCPUs (AMD EPYC, Intel Xeon)."]}